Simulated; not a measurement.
{"formula": "La2TiN3", "space_group": "C2/c", "property": "band gap", "method": {"name": "HSE06, without phonons or spin–orbit coupling", "program": "dft", "known_error": "In our tests HSE06 closed several narrow gaps, of up to 0.3 eV, and an optical one of 0.75 eV. A zero can also be false where the real crystal has a lower symmetry."}, "notes": ["The calculation keeps the crystal's symmetry, so it could miss a gap that needs orbitals or charges to order, or atoms to pair."], "structure": {"cell": {"a": 5.664, "b": 11.15, "c": 12.224, "beta": 93}, "sites": [["La", "8f", 0.2312, 0.1129, 0.4273], ["La", "8f", 0.2281, 0.2009, 0.852], ["Ti", "8f", 0.2204, 0.4975, 0.8319], ["N", "4e", 0, 0.6142, 0.25], ["N", "4e", 0, 0.9966, 0.25], ["N", "8f", 0.1775, 0.3334, 0.3716], ["N", "8f", 0.2159, 0.0973, 0.0408]], "relaxed_in": "r²SCAN", "starting_structure": "a calculated one from the Alexandria database"}, "values": {"band_gap_eV": 0.0}, "ground_state": {"method": "r²SCAN", "program": "dft", "energy_above_hull_meV_per_atom": 23, "band_gap_eV": 0.0, "magnetic_order": "none"}, "run_times": {"this_property": ["HSE06 single point with band energies (24 atoms, 48 k-points, bands at 8 k-points): 29 s on 32 vCPUs (AMD EPYC).", "HSE06 single point (24 atoms, 48 k-points): 20 s on 32 vCPUs (AMD EPYC).", "Together these used 26 vCPU-minutes."]}}